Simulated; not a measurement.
{"formula": "BiV3O9", "space_group": "C222_1", "property": "band gap under pressure", "method": {"name": "r²SCAN, from cells of slightly less and more volume with the shape and atoms relaxed, at 0 K", "program": "dft", "known_error": "In our tests of r²SCAN on nine mostly stiff crystals without moments, the gap's dE/d ln V was on average 1.0 eV from the measured one and its dE/dP 7 meV per GPa, though a soft crystal's error per GPa can be many times that."}, "notes": ["The slopes leave out spin–orbit coupling, which can change them.", "The remaining notes are on the crystal's structure and ground state.", "With spin–orbit coupling a gap in r²SCAN is usually too narrow, so it needn't be nearer the real one than the gap without."], "caution": "Some of these results are doubtful; see the notes after them.", "structure": {"cell": {"a": 8.997, "b": 11.779, "c": 7.521}, "sites": [["Bi", "4a", 0.1235, 0, 0], ["V", "4a", 0.7429, 0, 0], ["V", "8c", 0.0279, 0.3239, 0.468], ["O", "4b", 0, 0.3719, 0.25], ["O", "8c", 0.0147, 0.186, 0.4767], ["O", "8c", 0.1265, 0.3884, 0.9262], ["O", "8c", 0.1513, 0.0259, 0.6783], ["O", "8c", 0.1939, 0.3729, 0.5366]], "relaxed_in": "r²SCAN", "starting_structure": "a calculated one from the Alexandria database"}, "values": {"gap_slope_with_pressure_meV_per_GPa": 9.4, "gap_slope_with_log_volume_eV": -0.35, "least_direct_gap_slope_with_log_volume_eV": 0.36, "hydrostatic_bulk_modulus_GPa": 37.7}, "ground_state": {"method": "r²SCAN", "program": "dft", "energy_above_hull_meV_per_atom": 44, "band_gap_eV": 2.87, "band_gap_with_spin_orbit_eV": 2.74, "magnetic_order": "none"}, "notes_on_the_results": {"notes": ["With 2% less and more volume (steps of 0.02 in ln V), and the shape and atoms relaxed, the pressure changes by +0.81 and −0.70 GPa, which is a bulk modulus of 37.7 GPa. Each 1% of volume changes a by 0.19%, b by 0.45% and c by 0.35%.", "The r²SCAN gap changes by +7 meV when squeezed and by −7 meV when stretched, so dE/d ln V is −0.35 eV and dE/dP is 9.4 meV per GPa.", "The least direct gap changes by −8 meV when squeezed and by +6 meV when stretched, so its dE/d ln V is 0.36 eV and its dE/dP is −9.6 meV per GPa.", "Its elastic constants didn't settle whether the structure is mechanically stable, and these results are for it with its symmetry kept.", "A slope of under 1 eV in the volume is within the method's error, so even its sign is unsure.", "The remaining notes are on the crystal's structure and ground state.", "Without spin–orbit coupling, a wide gap in r²SCAN of an oxide of Bi is typically within about 10% of the measured edge of absorption."]}, "run_times": {"this_property": ["r²SCAN relaxation in a fixed cell, 6 runs (26 atoms, 5×5×5 k-mesh): from 25 s (1 step) to 90 s (8 steps) on 16 vCPUs (AMD EPYC), summing to 6.2 min.", "r²SCAN single point with band energies, 3 runs (26 atoms, 3×3×3 k-mesh, bands at 26 k-points): 13 to 24 s each on 16 vCPUs (AMD EPYC), summing to 55 s.", "Together these used 1.9 vCPU-hours."]}}